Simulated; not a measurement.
{"series": "Crystals of Nb2 with 8 ligands bound by 1 Cl, 2 ligands bound by 1 Cl to 2 metal atoms", "what_changes": "the ligands, or the crystal's form", "about": "These values are gathered from the members' own records, and the series may have further members that aren't given here. A pair of members is compared in the methods that have both. The methods disagree on it if two put it in opposite orders, each by more than any stated margin, and it's otherwise too close to tell if one is within that margin. Signs are counted likewise. A percentage is null where the mean size is within the margin. Agreement between methods doesn't show that they're right.", "quantities": [{"quantity": "the static energy of sublimation, in kJ/mol", "methods_and_checks": ["Plane-wave PAW DFT in VASP 6.6.1, at 520 eV, without spin–orbit coupling. rev-vdW-DF2 relaxed the crystal, with its cell and in its starting symmetry unless a mode at Γ proved clearly unstable, and the free molecule. r²SCAN-D4, r²SCAN+rVV10 and, in all but the dearest crystals, PBE0-D4 are single points on those structures. The compound is taken to stay this crystal and to evaporate whole: melting, other crystal forms, the loss of a ligand and decomposition weren't calculated, so a value doesn't show that it can be sublimed. In a check against measurements, rev-vdW-DF2 met our marks for enthalpies and temperatures, but missed our mark for changes between like compounds. They're mostly halides, carbonyls, cyclopentadienyls and β-diketonates, with no amide or alkoxide. Some vibrations, single points and gases' shapes were redone after its first scores. On 69 measured crystals the enthalpy's mean error was 13% in rev-vdW-DF2, 13% in r²SCAN-D4, 19% in r²SCAN+rVV10 and 11% in PBE0-D4, with biases of +8%, +3%, +17% and +3%. Part of that is the measurements', as two of one compound differ by 13% on average, in the 39 that have several. In rev-vdW-DF2 the change between 92 like pairs was off by 14 kJ/mol (81% of its mean size), with the right sign in 40 of the 53 changes of 10 kJ/mol or more. On 29, the kelvins at which a measured pressure is reached were off by 8%, 12%, 8% and 12%, in that order of methods, and the pressures by a mean 1.0, 1.6, 1.0 and 1.7 powers of ten. For the 16 metal-organics, hypothetical packings included, log10 of the calculated pressure over the measured one averaged +1.2, +1.9, +0.1 and +2.4, and 9 M(acac)3's entropies of sublimation were 12 to 20% too high, which r²SCAN+rVV10's high enthalpies offset. Hypothetical packings were off by 24% in 25 enthalpies and 15% in 6 temperatures, in rev-vdW-DF2. The worst temperature, ZrBr4's, was off by -44%."], "members": [{"member": "Nb2Cl10 in C2/m, COD 2310702", "note": "A second DFT program, our DFT code, repeated 44 early crystals' static energies on the same structures. It differed by a mean 1.5% in r²SCAN+rVV10, but was always lower in rev-vdW-DF2: by 4 to 7% for compounds with carbon, and by up to 18% for halides.", "rev-vdW-DF2": 123.3, "r²SCAN-D4": 97.2, "r²SCAN+rVV10": 122.5, "PBE0-D4": 106.6}, {"member": "Nb2Cl10 in P2_1/c, COD 2020249", "note": "A second DFT program, our DFT code, repeated 44 early crystals' static energies on the same structures. It differed by a mean 1.5% in r²SCAN+rVV10, but was always lower in rev-vdW-DF2: by 4 to 7% for compounds with carbon, and by up to 18% for halides.", "rev-vdW-DF2": 121.6, "r²SCAN-D4": 96.4, "r²SCAN+rVV10": 121.3, "PBE0-D4": 106.5}], "agreement": {"margin": 2.0, "all methods": {"on_each_member's_sign": {"agree": 2, "disagree": 0}, "on_each_pair's_order": {"agree": 0, "disagree": 0, "too_close_to_tell": 1}}, "r²SCAN-D4 against rev-vdW-DF2": {"on_each_member's_sign": {"agree": 2, "disagree": 0}, "on_each_pair's_order": {"agree": 0, "disagree": 0, "too_close_to_tell": 1}, "mean_difference": -25.6, "mean_absolute_difference_as_percent_of_the_mean_size": 20.9, "mean_absolute_difference_in_changes_between_members_as_percent_of_their_mean_size": null}, "r²SCAN+rVV10 against rev-vdW-DF2": {"on_each_member's_sign": {"agree": 2, "disagree": 0}, "on_each_pair's_order": {"agree": 0, "disagree": 0, "too_close_to_tell": 1}, "mean_difference": -0.55, "mean_absolute_difference_as_percent_of_the_mean_size": 0.4, "mean_absolute_difference_in_changes_between_members_as_percent_of_their_mean_size": null}, "PBE0-D4 against rev-vdW-DF2": {"on_each_member's_sign": {"agree": 2, "disagree": 0}, "on_each_pair's_order": {"agree": 0, "disagree": 0, "too_close_to_tell": 1}, "mean_difference": -15.9, "mean_absolute_difference_as_percent_of_the_mean_size": 13.0, "mean_absolute_difference_in_changes_between_members_as_percent_of_their_mean_size": null}}}, {"quantity": "the temperature at which the crystal's vapour pressure is 133 Pa, in K", "methods_and_checks": ["Plane-wave PAW DFT in VASP 6.6.1, at 520 eV, without spin–orbit coupling. rev-vdW-DF2 relaxed the crystal, with its cell and in its starting symmetry unless a mode at Γ proved clearly unstable, and the free molecule. r²SCAN-D4, r²SCAN+rVV10 and, in all but the dearest crystals, PBE0-D4 are single points on those structures. The compound is taken to stay this crystal and to evaporate whole: melting, other crystal forms, the loss of a ligand and decomposition weren't calculated, so a value doesn't show that it can be sublimed. Every method shares rev-vdW-DF2's harmonic vibrations. The crystal has no thermal expansion or disorder, which overstates the entropy of sublimation and the pressure. The gas is ideal, with one conformer and any mirror image. Above its melting point the real pressure is the liquid's, which is lower. In a check against measurements, rev-vdW-DF2 met our marks for enthalpies and temperatures, but missed our mark for changes between like compounds. They're mostly halides, carbonyls, cyclopentadienyls and β-diketonates, with no amide or alkoxide. Some vibrations, single points and gases' shapes were redone after its first scores. On 69 measured crystals the enthalpy's mean error was 13% in rev-vdW-DF2, 13% in r²SCAN-D4, 19% in r²SCAN+rVV10 and 11% in PBE0-D4, with biases of +8%, +3%, +17% and +3%. Part of that is the measurements', as two of one compound differ by 13% on average, in the 39 that have several. In rev-vdW-DF2 the change between 92 like pairs was off by 14 kJ/mol (81% of its mean size), with the right sign in 40 of the 53 changes of 10 kJ/mol or more. On 29, the kelvins at which a measured pressure is reached were off by 8%, 12%, 8% and 12%, in that order of methods, and the pressures by a mean 1.0, 1.6, 1.0 and 1.7 powers of ten. For the 16 metal-organics, hypothetical packings included, log10 of the calculated pressure over the measured one averaged +1.2, +1.9, +0.1 and +2.4, and 9 M(acac)3's entropies of sublimation were 12 to 20% too high, which r²SCAN+rVV10's high enthalpies offset. Hypothetical packings were off by 24% in 25 enthalpies and 15% in 6 temperatures, in rev-vdW-DF2. The worst temperature, ZrBr4's, was off by -44%."], "members": [{"member": "Nb2Cl10 in C2/m, COD 2310702", "note": "A second DFT program, our DFT code, repeated 44 early crystals' static energies on the same structures. It differed by a mean 1.5% in r²SCAN+rVV10, but was always lower in rev-vdW-DF2: by 4 to 7% for compounds with carbon, and by up to 18% for halides.", "rev-vdW-DF2": 335.0, "r²SCAN-D4": 273.0, "r²SCAN+rVV10": 344.0, "PBE0-D4": 290.0}, {"member": "Nb2Cl10 in P2_1/c, COD 2020249", "note": "A second DFT program, our DFT code, repeated 44 early crystals' static energies on the same structures. It differed by a mean 1.5% in r²SCAN+rVV10, but was always lower in rev-vdW-DF2: by 4 to 7% for compounds with carbon, and by up to 18% for halides.", "rev-vdW-DF2": 336.0, "r²SCAN-D4": 275.0, "r²SCAN+rVV10": 345.0, "PBE0-D4": 293.0}], "agreement": {"margin": 5.0, "all methods": {"on_each_member's_sign": {"agree": 2, "disagree": 0}, "on_each_pair's_order": {"agree": 0, "disagree": 0, "too_close_to_tell": 1}}, "r²SCAN-D4 against rev-vdW-DF2": {"on_each_member's_sign": {"agree": 2, "disagree": 0}, "on_each_pair's_order": {"agree": 0, "disagree": 0, "too_close_to_tell": 1}, "mean_difference": -61.5, "mean_absolute_difference_as_percent_of_the_mean_size": 18.3, "mean_absolute_difference_in_changes_between_members_as_percent_of_their_mean_size": null}, "r²SCAN+rVV10 against rev-vdW-DF2": {"on_each_member's_sign": {"agree": 2, "disagree": 0}, "on_each_pair's_order": {"agree": 0, "disagree": 0, "too_close_to_tell": 1}, "mean_difference": 9.0, "mean_absolute_difference_as_percent_of_the_mean_size": 2.7, "mean_absolute_difference_in_changes_between_members_as_percent_of_their_mean_size": null}, "PBE0-D4 against rev-vdW-DF2": {"on_each_member's_sign": {"agree": 2, "disagree": 0}, "on_each_pair's_order": {"agree": 0, "disagree": 0, "too_close_to_tell": 1}, "mean_difference": -44.0, "mean_absolute_difference_as_percent_of_the_mean_size": 13.1, "mean_absolute_difference_in_changes_between_members_as_percent_of_their_mean_size": null}}}]}